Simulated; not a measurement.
{"material": "amorphous SiO₂/largely crystalline HfO₂ with an oxide layer of 75% Pr and 25% Sr", "family": "dipole layers between amorphous silica and largely crystalline hafnia", "design": {"dopant": "Sr", "codopant": "Pr", "share": 75}, "added_cations_1e14_per_cm2": {"Pr": 5.44, "Sr": 1.81}, "method": "Learned potentials made this structure. NEP89 quenched the two films, and PET-MAD relaxed them, and then, with every mass set to 25 u, melted the middle of the stack at 5000 K, held it at 3200 K for 4.5 ps, cooled it to 1400 K in 9 ps and then to 100 K, and relaxed it. r²SCAN in our DFT code at 500 eV (PAW, Γ point, dipole correction) then relaxed it for up to 12 steps, towards 0.12 eV/Å. Atoms tagged 0 stayed where the potentials put them, and those tagged 2 moved as one body. The undoped stacks' and crystalline oxides' values were calculated beforehand in our DFT code, with the same PAW files. A threshold shift is the vacuum step of a blank, which is the same stack with a layer of HfO₂, less this stack's. The learned potential is poor for open 4f shells, so it melted La in place of Pr, and only the DFT relaxation tells the two apart. There Pr is trivalent, with its 4f electrons held in the core, so their levels are left out of the gap.", "check_against_measurements": "This method missed its check: for six elements, differences between mean shifts were 0.32 V off, where 0.25 was allowed and predicting no change gives 0.44. That supports a large change's direction, and not its size. The other quantities are unchecked. No measured shift was compared for Pr. Measured with Sr alone, in other stacks: the most negative of five caps of unknown dose (Kirsch et al., Applied Physics Letters, 2008), whose shifts were 0.25 to 0.6 V in size (Sivasubramani et al., VLSI Symposium 2007).", "limits": "There is no silicon channel, gate metal or fixed charge, and the layer was put at the interface by hand. The potentials have no explicit long-range electrostatics. PET-MAD's energies favour large dipoles more than r²SCAN's do, so it probably exaggerates differences between layers. The slab's free faces can set its gap. The melt's height is fixed by an assumed volume for each oxide, which the added thickness mostly repeats.", "note": "This is one small glass. Its step scatters from glass to glass by 0.6 to 1.2 V, depending on the layer, so only the mean of many is a prediction. A state's shares are as our DFT code divides it among the atoms, and another division would give other shares.", "caution": "Some of these results are doubtful; see the notes after them.", "zero_of_the_shifts": "The blank only adds HfO₂ to HfO₂, which should shift nothing, yet its vacuum step lies 0.26 ± 0.05 V from that of the stack with no layer, for an unknown cause. So the zero of these shifts is unsure by about that much, and those from the blank were mostly more negative than the measured ones.", "threshold_shift_of_all_cells_V": {"mean": -0.801, "standard_error": 0.067, "cells": 128, "mean_from_the_stack_with_no_layer": -0.536}, "r2SCAN": {"vacuum_step_hafnia_less_silica_eV": -0.495, "slab_gap_eV": 4.399, "highest_filled_state_shares": {"Si": 0.0, "O": 0.95, "Hf": 0.04, "Pr": 0.0, "Sr": 0.0}, "lowest_empty_state_shares": {"Si": 0.11, "O": 0.65, "Hf": 0.02, "Pr": 0.19, "Sr": 0.03}, "threshold_shift_V": -1.013, "largest_force_left_eV_per_angstrom": 0.096, "dopants": {"Pr": {"effective_coordination_number": 5.21, "oxygen_bond_angstrom": 2.407, "share_of_its_oxygens_on_Si": 0.67, "share_of_its_oxygens_on_Hf": 0.33}, "Sr": {"effective_coordination_number": 5.94, "oxygen_bond_angstrom": 2.589, "share_of_its_oxygens_on_Si": 0.33, "share_of_its_oxygens_on_Hf": 0.92}}, "Si_O_Si_bridges": 39, "oxygens_on_one_Si": 18, "O_O_bonds": 0}, "structure_from_the_learned_potentials": {"cell_angstrom": [10.5, 10.5, 30.0], "elements": "Si O O O O O O Si O Si O O Si O Si Si O O O O O O O Si O Si Si Si O Si O O Si O Si O O O Si Si O O O O O O Si Si O O O O O O Si Si O O O O O Si Si O O O O Si O Si O Si O Hf Hf O Hf Hf Hf O O Hf Hf O O Hf Hf O Hf O O O O O O O Hf O Hf Hf O O O Hf O O O O O O Hf O O Hf O O O Hf O O O Hf O O O Hf O Hf O O O O O O O Hf Hf O Hf Hf O O O O Pr O O O Pr O O Sr O Pr O O Pr Pr Sr Pr O O O", "tags": "0001010101010001011001101010100111000001011010011110001100101100101111101222212122212212112121222111122122112211111112222221122111212121122121111111111111111111111", "positions_angstrom": [[4.192, 7.309, 6.585], [10.113, 2.678, 7.261], [5.676, 0.878, 5.463], [4.556, 4.872, 12.249], [7.445, 2.252, 6.968], [4.402, 0.24, 11.786], [2.158, 2.069, 6.739], [5.71, 9.85, 11.362], [2.629, 6.923, 6.357], [1.464, 2.166, 13.009], [1.363, 6.406, 8.686], [2.384, 5.439, 10.925], [7.486, 5.762, 8.919], [6.693, 7.176, 8.806], [5.198, 10.013, 6.282], [8.283, 0.308, 10.101], [8.448, 8.192, 6.718], [7.712, 5.356, 10.489], [10.293, 5.258, 10.706], [10.499, 6.681, 6.318], [5.989, 3.708, 5.595], [3.838, 3.261, 10.307], [2.416, 9.408, 13.069], [3.377, 1.341, 7.535], [1.052, 7.595, 11.162], [1.363, 6.176, 7.058], [9.629, 8.696, 16.293], [5.959, 2.256, 6.345], [4.544, 10.269, 14.363], [1.162, 3.162, 7.421], [6.44, 9.789, 7.303], [9.119, 6.347, 12.776], [1.048, 6.24, 10.295], [9.257, 0.033, 11.313], [8.837, 1.728, 7.566], [5.156, 6.067, 6.226], [8.263, 9.516, 9.121], [6.666, 4.734, 7.965], [5.213, 7.354, 9.423], [9.922, 6.473, 14.22], [4.788, 8.552, 5.679], [0.351, 1.087, 13.509], [4.736, 5.89, 9.918], [4.737, 2.256, 7.445], [6.7, 0.41, 10.624], [1.644, 3.34, 8.977], [6.424, 5.077, 6.371], [6.183, 10.216, 14.154], [0.905, 6.827, 20.677], [5.921, 6.102, 15.728], [0.989, 6.809, 13.977], [8.926, 6.031, 8.236], [8.643, 1.626, 9.173], [3.774, 10.405, 6.951], [4.797, 4.954, 15.407], [8.937, 5.148, 11.627], [4.245, 7.67, 8.182], [7.83, 5.786, 5.87], [5.205, 8.519, 10.553], [1.404, 4.589, 6.734], [9.759, 10.281, 15.969], [3.498, 0.093, 13.167], [8.938, 6.659, 6.725], [8.978, 0.225, 6.953], [1.125, 3.548, 13.722], [2.813, 1.052, 9.032], [9.829, 5.265, 15.263], [2.472, 2.375, 9.984], [1.665, 2.082, 11.345], [3.898, 4.82, 10.808], [8.47, 3.848, 12.47], [8.029, 9.513, 7.511], [6.175, 9.664, 18.806], [9.606, 1.489, 24.11], [4.358, 9.322, 23.009], [0.859, 7.884, 24.534], [6.106, 1.487, 24.111], [0.769, 3.03, 19.072], [9.606, 6.738, 24.109], [4.329, 9.528, 20.783], [2.608, 8.206, 22.717], [7.855, 9.325, 23.012], [2.607, 6.735, 24.106], [4.354, 4.37, 20.802], [0.853, 5.443, 24.476], [0.857, 4.072, 23.008], [9.623, 5.677, 20.448], [7.852, 5.445, 24.483], [0.832, 8.211, 19.137], [0.862, 9.551, 20.837], [7.858, 2.638, 24.536], [9.633, 9.673, 18.922], [6.107, 2.958, 22.721], [2.527, 7.054, 18.737], [7.858, 7.887, 24.537], [4.356, 7.884, 24.535], [7.855, 4.075, 23.011], [2.29, 4.435, 18.768], [6.201, 7.777, 16.628], [5.963, 0.385, 20.399], [7.87, 9.836, 20.843], [2.607, 2.955, 22.716], [4.354, 2.634, 24.535], [4.209, 8.302, 19.015], [7.852, 0.196, 24.485], [9.595, 0.236, 22.526], [8.23, 8.349, 17.149], [4.377, 6.833, 20.434], [0.859, 2.634, 24.534], [2.602, 0.231, 22.524], [2.592, 5.676, 20.369], [6.248, 7.198, 18.651], [7.782, 6.911, 20.736], [2.592, 0.482, 20.336], [0.525, 8.226, 16.996], [9.72, 4.484, 18.79], [8.079, 2.864, 16.815], [0.857, 9.322, 23.008], [9.605, 8.21, 22.721], [6.102, 0.235, 22.525], [0.853, 0.193, 24.478], [4.356, 4.073, 23.008], [2.603, 5.481, 22.524], [9.401, 1.913, 19.177], [3.505, 5.771, 14.773], [6.107, 6.736, 24.11], [6.101, 5.484, 22.523], [6.116, 5.708, 20.375], [0.714, 3.014, 16.852], [9.581, 7.138, 19.034], [4.357, 0.193, 24.48], [2.348, 1.698, 18.615], [6.108, 8.209, 22.722], [4.305, 1.528, 20.446], [9.594, 5.485, 22.524], [7.969, 3.389, 18.713], [9.775, 0.419, 20.463], [9.606, 2.96, 22.721], [2.607, 1.486, 24.108], [7.944, 8.332, 19.308], [4.356, 5.442, 24.479], [6.295, 4.55, 18.747], [7.906, 4.314, 20.821], [0.814, 4.29, 20.859], [4.399, 3.133, 18.696], [9.384, 7.931, 14.818], [4.016, 4.255, 16.653], [6.378, 9.336, 12.754], [10.492, 9.376, 12.723], [6.685, 9.377, 15.416], [6.68, 1.822, 19.189], [1.624, 0.336, 16.7], [0.92, 1.616, 20.664], [2.921, 6.932, 12.924], [2.925, 1.563, 13.524], [6.847, 1.169, 14.011], [1.747, 5.107, 16.38], [9.571, 2.948, 14.997], [7.678, 0.514, 17.116], [6.181, 3.064, 12.683], [5.581, 3.831, 14.561], [2.518, 9.597, 18.814], [4.416, 8.364, 17.02]]}, "structure_after_r2SCAN": {"cell_angstrom": [10.5, 10.5, 30.0], "elements": "Si O O O O O O Si O Si O O Si O Si Si O O O O O O O Si O Si Si Si O Si O O Si O Si O O O Si Si O O O O O O Si Si O O O O O O Si Si O O O O O Si Si O O O O Si O Si O Si O Hf Hf O Hf Hf Hf O O Hf Hf O O Hf Hf O Hf O O O O O O O Hf O Hf Hf O O O Hf O O O O O O Hf O O Hf O O O Hf O O O Hf O O O Hf O Hf O O O O O O O Hf Hf O Hf Hf O O O O Pr O O O Pr O O Sr O Pr O O Pr Pr Sr Pr O O O", "tags": "0001010101010001011001101010100111000001011010011110001100101100101111101222212122212212112121222111122122112211111112222221122111212121122121111111111111111111111", "positions_angstrom": [[4.192, 7.309, 6.585], [10.113, 2.678, 7.261], [5.676, 0.878, 5.463], [4.68, 4.774, 12.14], [7.445, 2.252, 6.968], [4.41, 0.285, 11.729], [2.158, 2.069, 6.739], [5.694, 9.877, 11.27], [2.629, 6.923, 6.357], [1.592, 2.211, 12.993], [1.363, 6.406, 8.686], [2.447, 5.42, 10.904], [7.486, 5.762, 8.919], [6.693, 7.176, 8.806], [5.198, 10.013, 6.282], [8.292, 0.306, 10.102], [8.448, 8.192, 6.718], [7.735, 5.271, 10.451], [10.361, 5.153, 10.576], [10.499, 6.681, 6.318], [5.989, 3.708, 5.595], [3.903, 3.255, 10.174], [2.495, 9.41, 13.096], [3.377, 1.341, 7.535], [1.074, 7.542, 11.182], [1.363, 6.176, 7.058], [9.788, 8.56, 15.975], [5.959, 2.256, 6.345], [4.706, 10.314, 14.282], [1.162, 3.162, 7.421], [6.44, 9.789, 7.303], [9.206, 6.177, 12.632], [1.086, 6.207, 10.291], [9.228, 0.024, 11.334], [8.837, 1.728, 7.566], [5.156, 6.067, 6.226], [8.263, 9.516, 9.121], [6.666, 4.734, 7.965], [5.213, 7.354, 9.423], [10.048, 6.312, 14.034], [4.788, 8.552, 5.679], [0.419, 1.185, 13.438], [4.758, 5.89, 9.882], [4.737, 2.256, 7.445], [6.679, 0.451, 10.545], [1.644, 3.34, 8.977], [6.424, 5.077, 6.371], [6.328, 10.196, 13.979], [1.064, 6.703, 20.293], [6.135, 5.935, 15.47], [1.141, 6.567, 13.9], [8.926, 6.031, 8.236], [8.643, 1.626, 9.173], [3.774, 10.405, 6.951], [5.014, 4.791, 15.12], [9.02, 5.013, 11.498], [4.245, 7.67, 8.182], [7.83, 5.786, 5.87], [5.13, 8.556, 10.494], [1.404, 4.589, 6.734], [9.924, 10.103, 15.474], [3.589, 0.093, 13.155], [8.938, 6.659, 6.725], [8.978, 0.225, 6.953], [1.329, 3.609, 13.696], [2.813, 1.052, 9.032], [9.861, 5.145, 15.095], [2.516, 2.388, 9.953], [1.789, 2.12, 11.351], [3.952, 4.785, 10.751], [8.613, 3.662, 12.286], [8.029, 9.513, 7.511], [6.336, 9.544, 18.414], [9.751, 1.357, 23.713], [4.503, 9.19, 22.612], [1.004, 7.751, 24.136], [6.252, 1.355, 23.714], [0.899, 2.901, 18.679], [9.751, 6.606, 23.712], [4.475, 9.393, 20.382], [2.753, 8.074, 22.32], [8.001, 9.193, 22.615], [2.752, 6.603, 23.709], [4.486, 4.248, 20.407], [0.999, 5.311, 24.079], [1.002, 3.94, 22.61], [9.782, 5.551, 20.06], [7.997, 5.313, 24.086], [1.002, 8.092, 18.753], [1.01, 9.425, 20.444], [8.003, 2.505, 24.139], [9.794, 9.589, 18.502], [6.252, 2.826, 22.324], [2.677, 6.937, 18.36], [8.003, 7.755, 24.14], [4.501, 7.752, 24.138], [8.0, 3.943, 22.613], [2.406, 4.311, 18.357], [6.384, 7.643, 16.307], [6.094, 0.249, 20.015], [8.023, 9.716, 20.452], [2.752, 2.823, 22.318], [4.5, 2.502, 24.138], [4.333, 8.176, 18.613], [7.997, 0.064, 24.088], [9.74, 0.104, 22.128], [8.41, 8.216, 16.817], [4.522, 6.709, 20.033], [1.004, 2.502, 24.137], [2.747, 0.099, 22.127], [2.73, 5.546, 19.962], [6.427, 7.08, 18.298], [7.933, 6.786, 20.382], [2.739, 0.356, 19.941], [0.683, 8.108, 16.642], [9.842, 4.361, 18.408], [8.142, 2.698, 16.499], [1.002, 9.19, 22.611], [9.751, 8.078, 22.324], [6.247, 0.103, 22.128], [0.999, 0.061, 24.081], [4.502, 3.941, 22.611], [2.748, 5.349, 22.126], [9.493, 1.797, 18.842], [3.743, 5.662, 14.509], [6.252, 6.603, 23.712], [6.246, 5.352, 22.126], [6.256, 5.602, 19.99], [0.774, 2.752, 16.506], [9.739, 7.036, 18.685], [4.502, 0.06, 24.083], [2.522, 1.59, 18.241], [6.253, 8.076, 22.324], [4.444, 1.388, 20.095], [9.74, 5.353, 22.127], [8.075, 3.287, 18.38], [9.929, 0.294, 20.08], [9.752, 2.828, 22.324], [2.752, 1.354, 23.711], [8.098, 8.199, 18.962], [4.502, 5.31, 24.082], [6.417, 4.449, 18.368], [8.044, 4.187, 20.436], [0.956, 4.165, 20.468], [4.532, 3.01, 18.382], [9.517, 7.805, 14.506], [4.177, 4.016, 16.283], [6.386, 9.273, 12.597], [10.522, 9.458, 12.82], [6.879, 9.325, 15.183], [6.772, 1.722, 18.836], [1.751, 0.371, 16.288], [1.065, 1.49, 20.26], [3.018, 6.947, 12.82], [2.978, 1.528, 13.58], [7.035, 1.104, 13.723], [1.9, 4.809, 15.877], [9.522, 2.888, 14.717], [7.904, 0.377, 16.896], [6.313, 2.965, 12.372], [5.855, 3.682, 14.314], [2.671, 9.484, 18.407], [4.585, 8.206, 16.627]]}, "notes_on_the_results": {"known_limit": "Where our DFT code holds a lanthanide's 4f shell in the core, it uses pslibrary's PAW files with an added f projector. That projector was set by agreement with VASP, so a repeat in VASP isn't wholly independent. "}, "run_times": ["melt and quench of 2 cells with the learned potential PET-MAD, 64 runs (163 atoms): 2,326 to 5,967 s each on 4 vCPUs (AMD EPYC, Intel Xeon).", "r²SCAN relaxation in our DFT code, 128 runs (163 atoms): 181 to 1,067 s each on 16 vCPUs (AMD EPYC, Intel Xeon).", "HSE06 single point in our DFT code, 4 runs (163 atoms): 485 to 1,467 s each on 16 vCPUs (AMD EPYC, Intel Xeon)."]}